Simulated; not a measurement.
{"formula": "HgNpO2(TeO3)2", "space_group": "C2/m", "property": "orbital make-up of the electronic states", "method": {"name": "r²SCAN+rVV10, with Löwdin's projections of the states", "program": "our DFT code", "known_error": "In our tests on 61 crystals, our DFT code and VASP agreed within 0.05 eV on a centre and 1 point on a share nine times in ten, but another choice of orbitals often changes a share by 10 to 60% of itself, and typically moves a centre by 0.1 eV, or by 0.3 for an early metal's d and 0.7 for a metal's p."}, "notes": ["Our DFT code projects the states on free atoms' orbitals, made orthogonal by Löwdin's method, and our own script averages over energy, so counts and shares are approximate.", "A shell's centre is the mean energy of the middle 80% of its filled states, over all its element's atoms, and its marks are the means around their 10% and 90% points. Its count includes its share of the bonds, so a formally empty shell has one too.", "What a shell has below the lowest energy that is counted, as in the 2s bands of N, O and F, is left out, so its count can be short.", "Energies are from the valence-band top, and states are counted down to −12 eV, or −17 for Hg 5d and Te 5s. A shell may have gaps between its marks, so its centre is a mean and needn't be a level. Weight in a distant band can pull a mark far out, and the centre too.", "In reality the 5f states of Np are much changed by spin–orbit coupling and by correlation, which are left out, so their figures are only a rough guide.", "The shares of the highest filled and the lowest empty state are means over any states that are degenerate with them. Those within 0.3 eV can differ, since a flatter band nearby can outweigh that state.", "The rest of the states lies in shells that aren't named, such as most elements' outer s, or in no orbital, as between the atoms. Most metals' empty p shells aren't projected on, so their neighbours' counts and shares take in part of that weight.", "The d shell of Np is wide enough to take in part of the neighbours' states, so its weight in the filled states can be too high.", "These states are calculated without spin–orbit coupling, which would split Hg 5d and Te 5p.", "The remaining notes are on the crystal's structure and ground state.", "A partly filled 5f shell has several states in r²SCAN, and a calculation can end in one that is up to 0.1 eV per atom above the lowest, with another gap and another ranking of the magnetic orders.", "The ground state's moments on neptunium are the spins alone, without the orbital moments that spin–orbit coupling brings. The real moments on neptunium, and their order, may be quite different, or they may vanish.", "r²SCAN puts the filled 5f levels of neptunium too high and the empty ones too low, so the real gap may be much wider than r²SCAN's, as it was by 1.5 to 2 eV in our tests of three dioxides.", "With spin–orbit coupling a gap in r²SCAN+rVV10 is usually too narrow, so it needn't be nearer the real one than the gap without.", "r²SCAN+rVV10 can choose the wrong magnetic order, or give one to a crystal that really has none."], "caution": "The crystal's structure or ground state is in some doubt; see the notes after the results.", "values": {"filled_shells": {"Hg 5d": {"electrons_per_atom": 9.8, "centre_eV": -5.73, "lower_mark_eV": -6.8, "upper_mark_eV": -3.6}, "Np 6d": {"electrons_per_atom": 1.7, "centre_eV": -4.21, "lower_mark_eV": -6.1, "upper_mark_eV": -2.5}, "Np 5f": {"electrons_per_atom": 3.7, "centre_eV": -1.79, "lower_mark_eV": -4.0, "upper_mark_eV": 0.0}, "Te 5s": {"electrons_per_atom": 1.3, "centre_eV": -8.4, "lower_mark_eV": -10.5, "upper_mark_eV": -1.5}, "Te 5p": {"electrons_per_atom": 1.8, "centre_eV": -4.66, "lower_mark_eV": -6.5, "upper_mark_eV": -1.8}, "O 2p": {"electrons_per_atom": 4.7, "centre_eV": -3.19, "lower_mark_eV": -6.1, "upper_mark_eV": -1.6}}, "shares_within_0.3_eV_of_the_valence_band_top_percent": {"Np 5f": 99}, "shares_within_0.3_eV_of_the_conduction_band_bottom_percent": {"Np 5f": 86, "O 2p": 7, "Te 5p": 3, "the rest": 3}, "shares_of_the_highest_filled_state_percent": {"Np 5f": 99, "O 2p": 1}, "shares_of_the_lowest_empty_state_percent": {"Np 5f": 89, "Te 5p": 4, "O 2p": 3, "the rest": 4}}, "structure": {"cell": {"a": 12.505, "b": 5.887, "c": 5.469, "beta": 112.15}, "sites": [["Hg", "2a", 0, 0, 0], ["Np", "2d", 0, 0.5, 0.5], ["Te", "4i", 0.216, 0, 0.7071], ["O", "4i", 0.1624, 0, 0.9879], ["O", "4i", 0.4356, 0, 0.1489], ["O", "8j", 0.1234, 0.2285, 0.4867]], "relaxed_in": "r²SCAN+rVV10", "starting_structure": "a calculated one from the Alexandria database"}, "ground_state": {"method": "r²SCAN+rVV10", "program": "our DFT code", "energy_above_hull_meV_per_atom": 8, "magnetic_order": "antiferromagnetic", "kind_of_order_is_decided_in_this_method": false}, "notes_on_the_results": {"notes": ["The remaining notes are on the crystal's structure and ground state.", "The magnetic order is undecided, since the lowest states are too close to rank with confidence."]}, "run_times": {"this_property": ["Our DFT code, r²SCAN+rVV10 single point with density of states (24 atoms, 5×5×5 k-mesh, 11×11×11 k-mesh for the density of states, spin-polarised): 90 s on 16 vCPUs (AMD EPYC)."]}}